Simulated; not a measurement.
{"formula": "BaMo2O2(P2O7)2", "space_group": "P2_1/c", "property": "infrared spectrum", "method": {"name": "r²SCAN+U (U = 2.7 eV on Mo), from the harmonic vibrations at Γ and the Born charges, with those charges from Berry phases, and with the electronic permittivity in HSE06", "program": "dft", "known_error": "In our tests of r²SCAN on 200 measured infrared and Raman lines of 41 crystals, half of the frequencies were within 1.6% and nine in ten within 7%, soft ones worst, but no intensity was compared with a measurement; none of those tests was on a magnet."}, "notes": ["In our tests HSE06's electronic permittivity was 5% below the measured one in MnO, and 7 to 25% below PBEsol+U's in four oxides.", "By symmetry, the optical modes are 33Ag + 33Bg, seen in Raman spectra alone; and 35Au + 34Bu, seen in infrared spectra alone.", "Only a few kinds of bond are examined in naming a mode's motion, so it may also stretch others.", "The lines are at their harmonic, transverse frequencies. Stability away from Γ wasn't calculated. Intensities are areas, averaged over directions and for a mole of the formula as it's written. A relative one has the largest as 100, and is null where symmetry forbids the line. Brackets give the direction of the field that is absorbed. Only the main shares of the kinetic energy are given.", "The remaining notes are on the crystal's structure and ground state.", "The gap in r²SCAN+U may be too narrow, but a U on Mo or W can also open a gap in a crystal that is really a metal.", "r²SCAN+U can choose the wrong magnetic order, or give one to a crystal that really has none.", "A U can give moments to a compound with one d electron that really has none, as it does the metal SrVO₃, and VO₂, whose ions really pair."], "structure": {"cell": {"a": 8.039, "b": 7.931, "c": 12.33, "beta": 128.98}, "sites": [["Ba", "2a", 0, 0, 0], ["Mo", "4e", 0.3845, 0.2226, 0.8386], ["P", "4e", 0.0355, 0.6022, 0.2108], ["P", "4e", 0.3455, 0.091, 0.567], ["O", "4e", 0.0889, 0.1437, 0.2361], ["O", "4e", 0.1114, 0.7484, 0.178], ["O", "4e", 0.139, -0.001, 0.4356], ["O", "4e", 0.2052, 0.0279, 0.8113], ["O", "4e", 0.2782, 0.1939, 0.6391], ["O", "4e", 0.3806, 0.6235, 0.5803], ["O", "4e", 0.4245, 0.2118, 0.5124], ["O", "4e", 0.4954, 0.0445, 0.3366]], "relaxed_in": "r²SCAN+U (U = 2.7 eV on Mo)", "starting_structure": "a calculated one from the Materials Project"}, "values": {"infrared_active_lines": 69, "strongest_line_cm-1": 963, "its_intensity_km_per_mol": 3897, "total_intensity_km_per_mol": 22829, "highest_polar_longitudinal_frequency_cm-1": 1268, "lines": [{"frequency_cm-1": 60, "symmetry": "Bg", "relative_intensity": null, "raman_active": true, "kinetic_energy": "O 91%", "motion": "turns P₂O₇ groups"}, {"frequency_cm-1": 61, "symmetry": "Au (∥ b)", "relative_intensity": 0, "raman_active": false, "kinetic_energy": "O 41%, Ba 37%, P 16%"}, {"frequency_cm-1": 76, "symmetry": "Bu (⊥ b)", "relative_intensity": 0, "raman_active": false, "kinetic_energy": "Ba 79%"}, {"frequency_cm-1": 82, "symmetry": "Au (∥ b)", "relative_intensity": 0, "raman_active": false, "kinetic_energy": "Ba 70%, O 18%"}, {"frequency_cm-1": 86, "symmetry": "Ag", "relative_intensity": null, "raman_active": true, "kinetic_energy": "O 49%, Mo 45%"}, {"frequency_cm-1": 86, "symmetry": "Bg", "relative_intensity": null, "raman_active": true, "kinetic_energy": "O 76%, P 21%"}, {"frequency_cm-1": 90, "symmetry": "Au (∥ b)", "relative_intensity": 0, "raman_active": false, "kinetic_energy": "Ba 68%, O 24%"}, {"frequency_cm-1": 92, "symmetry": "Bu (⊥ b)", "relative_intensity": 2, "raman_active": false, "kinetic_energy": "Ba 71%, O 16%"}, {"frequency_cm-1": 94, "symmetry": "Au (∥ b)", "relative_intensity": 1, "raman_active": false, "kinetic_energy": "Ba 61%, O 24%"}, {"frequency_cm-1": 100, "symmetry": "Bg", "relative_intensity": null, "raman_active": true, "kinetic_energy": "O 55%, Mo 29%, P 16%"}, {"frequency_cm-1": 101, "symmetry": "Bu (⊥ b)", "relative_intensity": 0, "raman_active": false, "kinetic_energy": "Ba 69%, O 20%"}, {"frequency_cm-1": 105, "symmetry": "Ag", "relative_intensity": null, "raman_active": true, "kinetic_energy": "O 72%, P 21%", "motion": "shifts P₂O₇ groups"}, {"frequency_cm-1": 111, "symmetry": "Ag", "relative_intensity": null, "raman_active": true, "kinetic_energy": "O 72%, Mo 18%"}, {"frequency_cm-1": 117, "symmetry": "Bu (⊥ b)", "relative_intensity": 0, "raman_active": false, "kinetic_energy": "O 59%, Mo 25%"}, {"frequency_cm-1": 117, "symmetry": "Ag", "relative_intensity": null, "raman_active": true, "kinetic_energy": "O 67%, P 20%"}, {"frequency_cm-1": 127, "symmetry": "Au (∥ b)", "relative_intensity": 0, "raman_active": false, "kinetic_energy": "O 49%, Mo 30%"}, {"frequency_cm-1": 136, "symmetry": "Bg", "relative_intensity": null, "raman_active": true, "kinetic_energy": "O 68%, Mo 24%"}, {"frequency_cm-1": 137, "symmetry": "Ag", "relative_intensity": null, "raman_active": true, "kinetic_energy": "O 70%, P 18%"}, {"frequency_cm-1": 142, "symmetry": "Bu (⊥ b)", "relative_intensity": 1, "raman_active": false, "kinetic_energy": "O 79%"}, {"frequency_cm-1": 146, "symmetry": "Bu (⊥ b)", "relative_intensity": 1, "raman_active": false, "kinetic_energy": "O 67%, P 16%"}, {"frequency_cm-1": 148, "symmetry": "Au (∥ b)", "relative_intensity": 0, "raman_active": false, "kinetic_energy": "O 82%", "motion": "bends P₂O₇ groups"}, {"frequency_cm-1": 152, "symmetry": "Bu (⊥ b)", "relative_intensity": 1, "raman_active": false, "kinetic_energy": "O 76%"}, {"frequency_cm-1": 156, "symmetry": "Bg", "relative_intensity": null, "raman_active": true, "kinetic_energy": "O 72%"}, {"frequency_cm-1": 156, "symmetry": "Ag", "relative_intensity": null, "raman_active": true, "kinetic_energy": "O 78%, P 17%"}, {"frequency_cm-1": 158, "symmetry": "Au (∥ b)", "relative_intensity": 0, "raman_active": false, "kinetic_energy": "O 70%, P 18%"}, {"frequency_cm-1": 168, "symmetry": "Bg", "relative_intensity": null, "raman_active": true, "kinetic_energy": "O 77%"}, {"frequency_cm-1": 174, "symmetry": "Ag", "relative_intensity": null, "raman_active": true, "kinetic_energy": "O 74%, P 15%"}, {"frequency_cm-1": 182, "symmetry": "Au (∥ b)", "relative_intensity": 0, "raman_active": false, "kinetic_energy": "O 70%, Mo 17%"}, {"frequency_cm-1": 191, "symmetry": "Bg", "relative_intensity": null, "raman_active": true, "kinetic_energy": "O 51%, Mo 43%"}, {"frequency_cm-1": 192, "symmetry": "Ag", "relative_intensity": null, "raman_active": true, "kinetic_energy": "O 53%, Mo 37%"}, {"frequency_cm-1": 195, "symmetry": "Au (∥ b)", "relative_intensity": 2, "raman_active": false, "kinetic_energy": "O 85%"}, {"frequency_cm-1": 198, "symmetry": "Bu (⊥ b)", "relative_intensity": 4, "raman_active": false, "kinetic_energy": "O 86%"}, {"frequency_cm-1": 201, "symmetry": "Au (∥ b)", "relative_intensity": 2, "raman_active": false, "kinetic_energy": "O 78%", "motion": "turns P₂O₇ groups"}, {"frequency_cm-1": 205, "symmetry": "Bg", "relative_intensity": null, "raman_active": true, "kinetic_energy": "O 56%, Mo 27%, P 16%"}, {"frequency_cm-1": 217, "symmetry": "Au (∥ b)", "relative_intensity": 2, "raman_active": false, "kinetic_energy": "O 58%, Mo 35%"}, {"frequency_cm-1": 218, "symmetry": "Bu (⊥ b)", "relative_intensity": 0, "raman_active": false, "kinetic_energy": "O 73%"}, {"frequency_cm-1": 219, "symmetry": "Ag", "relative_intensity": null, "raman_active": true, "kinetic_energy": "O 69%, Mo 25%"}, {"frequency_cm-1": 221, "symmetry": "Bu (⊥ b)", "relative_intensity": 4, "raman_active": false, "kinetic_energy": "O 69%, P 19%"}, {"frequency_cm-1": 225, "symmetry": "Ag", "relative_intensity": null, "raman_active": true, "kinetic_energy": "O 71%, Mo 20%"}, {"frequency_cm-1": 230, "symmetry": "Au (∥ b)", "relative_intensity": 2, "raman_active": false, "kinetic_energy": "O 71%, Mo 16%"}, {"frequency_cm-1": 234, "symmetry": "Bu (⊥ b)", "relative_intensity": 2, "raman_active": false, "kinetic_energy": "O 75%, Mo 16%"}, {"frequency_cm-1": 235, "symmetry": "Bg", "relative_intensity": null, "raman_active": true, "kinetic_energy": "O 71%, P 20%"}, {"frequency_cm-1": 236, "symmetry": "Au (∥ b)", "relative_intensity": 2, "raman_active": false, "kinetic_energy": "O 78%, Mo 16%"}, {"frequency_cm-1": 239, "symmetry": "Ag", "relative_intensity": null, "raman_active": true, "kinetic_energy": "O 70%, Mo 23%"}, {"frequency_cm-1": 245, "symmetry": "Bg", "relative_intensity": null, "raman_active": true, "kinetic_energy": "O 72%, Mo 16%"}, {"frequency_cm-1": 248, "symmetry": "Bu (⊥ b)", "relative_intensity": 6, "raman_active": false, "kinetic_energy": "O 49%, Mo 46%"}, {"frequency_cm-1": 263, "symmetry": "Bg", "relative_intensity": null, "raman_active": true, "kinetic_energy": "O 69%, Mo 28%"}, {"frequency_cm-1": 277, "symmetry": "Au (∥ b)", "relative_intensity": 4, "raman_active": false, "kinetic_energy": "O 59%, Mo 35%"}, {"frequency_cm-1": 278, "symmetry": "Bu (⊥ b)", "relative_intensity": 3, "raman_active": false, "kinetic_energy": "O 82%", "motion": "bends P₂O₇ groups"}, {"frequency_cm-1": 282, "symmetry": "Ag", "relative_intensity": null, "raman_active": true, "kinetic_energy": "O 78%"}, {"frequency_cm-1": 286, "symmetry": "Bg", "relative_intensity": null, "raman_active": true, "kinetic_energy": "O 80%", "motion": "bends P₂O₇ groups"}, {"frequency_cm-1": 301, "symmetry": "Bg", "relative_intensity": null, "raman_active": true, "kinetic_energy": "O 66%, Mo 21%"}, {"frequency_cm-1": 303, "symmetry": "Bu (⊥ b)", "relative_intensity": 8, "raman_active": false, "kinetic_energy": "O 66%, Mo 24%"}, {"frequency_cm-1": 304, "symmetry": "Au (∥ b)", "relative_intensity": 6, "raman_active": false, "kinetic_energy": "O 74%, Mo 17%"}, {"frequency_cm-1": 306, "symmetry": "Ag", "relative_intensity": null, "raman_active": true, "kinetic_energy": "O 83%", "motion": "bends P₂O₇ groups"}, {"frequency_cm-1": 323, "symmetry": "Bu (⊥ b)", "relative_intensity": 2, "raman_active": false, "kinetic_energy": "O 93%", "motion": "bends P₂O₇ groups"}, {"frequency_cm-1": 325, "symmetry": "Bg", "relative_intensity": null, "raman_active": true, "kinetic_energy": "O 82%", "motion": "bends P₂O₇ groups"}, {"frequency_cm-1": 339, "symmetry": "Ag", "relative_intensity": null, "raman_active": true, "kinetic_energy": "O 85%", "motion": "bends P₂O₇ groups"}, {"frequency_cm-1": 345, "symmetry": "Au (∥ b)", "relative_intensity": 6, "raman_active": false, "kinetic_energy": "O 78%, Mo 15%", "motion": "bends P₂O₇ groups"}, {"frequency_cm-1": 352, "symmetry": "Bg", "relative_intensity": null, "raman_active": true, "kinetic_energy": "O 91%", "motion": "bends P₂O₇ groups"}, {"frequency_cm-1": 353, "symmetry": "Bu (⊥ b)", "relative_intensity": 9, "raman_active": false, "kinetic_energy": "O 92%", "motion": "bends P₂O₇ groups"}, {"frequency_cm-1": 355, "symmetry": "Ag", "relative_intensity": null, "raman_active": true, "kinetic_energy": "O 88%", "motion": "bends P₂O₇ groups"}, {"frequency_cm-1": 360, "symmetry": "Au (∥ b)", "relative_intensity": 10, "raman_active": false, "kinetic_energy": "O 79%", "motion": "bends P₂O₇ groups"}, {"frequency_cm-1": 368, "symmetry": "Bu (⊥ b)", "relative_intensity": 11, "raman_active": false, "kinetic_energy": "O 82%", "motion": "bends P₂O₇ groups"}, {"frequency_cm-1": 369, "symmetry": "Au (∥ b)", "relative_intensity": 2, "raman_active": false, "kinetic_energy": "O 85%", "motion": "bends P₂O₇ groups"}, {"frequency_cm-1": 371, "symmetry": "Ag", "relative_intensity": null, "raman_active": true, "kinetic_energy": "O 86%", "motion": "bends P₂O₇ groups"}, {"frequency_cm-1": 375, "symmetry": "Bg", "relative_intensity": null, "raman_active": true, "kinetic_energy": "O 83%", "motion": "bends P₂O₇ groups"}, {"frequency_cm-1": 386, "symmetry": "Bu (⊥ b)", "relative_intensity": 6, "raman_active": false, "kinetic_energy": "O 85%", "motion": "bends P₂O₇ groups"}, {"frequency_cm-1": 390, "symmetry": "Au (∥ b)", "relative_intensity": 0, "raman_active": false, "kinetic_energy": "O 89%", "motion": "bends P₂O₇ groups"}, {"frequency_cm-1": 393, "symmetry": "Ag", "relative_intensity": null, "raman_active": true, "kinetic_energy": "O 83%", "motion": "bends P₂O₇ groups"}, {"frequency_cm-1": 401, "symmetry": "Bg", "relative_intensity": null, "raman_active": true, "kinetic_energy": "O 82%", "motion": "bends P₂O₇ groups"}, {"frequency_cm-1": 421, "symmetry": "Ag", "relative_intensity": null, "raman_active": true, "kinetic_energy": "O 90%", "motion": "bends P₂O₇ groups"}, {"frequency_cm-1": 424, "symmetry": "Bu (⊥ b)", "relative_intensity": 4, "raman_active": false, "kinetic_energy": "O 89%", "motion": "bends P₂O₇ groups"}, {"frequency_cm-1": 427, "symmetry": "Au (∥ b)", "relative_intensity": 2, "raman_active": false, "kinetic_energy": "O 90%", "motion": "bends P₂O₇ groups"}, {"frequency_cm-1": 436, "symmetry": "Bg", "relative_intensity": null, "raman_active": true, "kinetic_energy": "O 84%", "motion": "bends P₂O₇ groups"}, {"frequency_cm-1": 474, "symmetry": "Au (∥ b)", "relative_intensity": 0, "raman_active": false, "kinetic_energy": "O 75%, P 23%", "motion": "bends P₂O₇ groups"}, {"frequency_cm-1": 474, "symmetry": "Ag", "relative_intensity": null, "raman_active": true, "kinetic_energy": "O 76%, P 24%", "motion": "bends P₂O₇ groups"}, {"frequency_cm-1": 489, "symmetry": "Bu (⊥ b)", "relative_intensity": 2, "raman_active": false, "kinetic_energy": "O 73%, P 24%", "motion": "bends P₂O₇ groups"}, {"frequency_cm-1": 491, "symmetry": "Bg", "relative_intensity": null, "raman_active": true, "kinetic_energy": "O 78%, P 18%", "motion": "bends P₂O₇ groups"}, {"frequency_cm-1": 504, "symmetry": "Ag", "relative_intensity": null, "raman_active": true, "kinetic_energy": "O 66%, P 31%", "motion": "bends P₂O₇ groups"}, {"frequency_cm-1": 509, "symmetry": "Bg", "relative_intensity": null, "raman_active": true, "kinetic_energy": "O 73%, P 27%", "motion": "bends P₂O₇ groups"}, {"frequency_cm-1": 515, "symmetry": "Bu (⊥ b)", "relative_intensity": 5, "raman_active": false, "kinetic_energy": "O 68%, P 31%", "motion": "bends P₂O₇ groups"}, {"frequency_cm-1": 515, "symmetry": "Au (∥ b)", "relative_intensity": 0, "raman_active": false, "kinetic_energy": "O 69%, P 30%", "motion": "bends P₂O₇ groups"}, {"frequency_cm-1": 534, "symmetry": "Ag", "relative_intensity": null, "raman_active": true, "kinetic_energy": "O 69%, P 28%", "motion": "bends P₂O₇ groups"}, {"frequency_cm-1": 543, "symmetry": "Bu (⊥ b)", "relative_intensity": 17, "raman_active": false, "kinetic_energy": "O 68%, P 27%", "motion": "bends P₂O₇ groups"}, {"frequency_cm-1": 548, "symmetry": "Au (∥ b)", "relative_intensity": 0, "raman_active": false, "kinetic_energy": "O 64%, P 33%", "motion": "bends P₂O₇ groups"}, {"frequency_cm-1": 554, "symmetry": "Bg", "relative_intensity": null, "raman_active": true, "kinetic_energy": "O 66%, P 30%", "motion": "bends P₂O₇ groups"}, {"frequency_cm-1": 561, "symmetry": "Bu (⊥ b)", "relative_intensity": 3, "raman_active": false, "kinetic_energy": "O 70%, P 27%", "motion": "bends P₂O₇ groups"}, {"frequency_cm-1": 566, "symmetry": "Bg", "relative_intensity": null, "raman_active": true, "kinetic_energy": "O 76%, P 22%", "motion": "bends P₂O₇ groups"}, {"frequency_cm-1": 568, "symmetry": "Au (∥ b)", "relative_intensity": 0, "raman_active": false, "kinetic_energy": "O 74%, P 22%", "motion": "bends P₂O₇ groups"}, {"frequency_cm-1": 569, "symmetry": "Au (∥ b)", "relative_intensity": 1, "raman_active": false, "kinetic_energy": "O 72%, P 27%", "motion": "bends P₂O₇ groups"}, {"frequency_cm-1": 582, "symmetry": "Ag", "relative_intensity": null, "raman_active": true, "kinetic_energy": "O 72%, P 23%", "motion": "bends P₂O₇ groups"}, {"frequency_cm-1": 583, "symmetry": "Bg", "relative_intensity": null, "raman_active": true, "kinetic_energy": "O 70%, P 29%", "motion": "bends P₂O₇ groups"}, {"frequency_cm-1": 587, "symmetry": "Ag", "relative_intensity": null, "raman_active": true, "kinetic_energy": "O 71%, P 23%", "motion": "bends P₂O₇ groups"}, {"frequency_cm-1": 588, "symmetry": "Bu (⊥ b)", "relative_intensity": 9, "raman_active": false, "kinetic_energy": "O 72%, P 21%", "motion": "bends P₂O₇ groups"}, {"frequency_cm-1": 632, "symmetry": "Ag", "relative_intensity": null, "raman_active": true, "kinetic_energy": "O 69%, P 31%", "motion": "bends P₂O₇ groups"}, {"frequency_cm-1": 636, "symmetry": "Bu (⊥ b)", "relative_intensity": 0, "raman_active": false, "kinetic_energy": "O 68%, P 31%", "motion": "bends P₂O₇ groups"}, {"frequency_cm-1": 644, "symmetry": "Au (∥ b)", "relative_intensity": 0, "raman_active": false, "kinetic_energy": "O 67%, P 29%", "motion": "bends P₂O₇ groups"}, {"frequency_cm-1": 657, "symmetry": "Bg", "relative_intensity": null, "raman_active": true, "kinetic_energy": "O 74%, P 22%", "motion": "bends P₂O₇ groups"}, {"frequency_cm-1": 748, "symmetry": "Au (∥ b)", "relative_intensity": 7, "raman_active": false, "kinetic_energy": "O 57%, P 42%", "motion": "stretches P–O"}, {"frequency_cm-1": 755, "symmetry": "Ag", "relative_intensity": null, "raman_active": true, "kinetic_energy": "O 56%, P 44%", "motion": "stretches P–O"}, {"frequency_cm-1": 760, "symmetry": "Bg", "relative_intensity": null, "raman_active": true, "kinetic_energy": "O 57%, P 42%", "motion": "stretches P–O"}, {"frequency_cm-1": 760, "symmetry": "Bu (⊥ b)", "relative_intensity": 10, "raman_active": false, "kinetic_energy": "O 57%, P 42%", "motion": "stretches P–O"}, {"frequency_cm-1": 888, "symmetry": "Ag", "relative_intensity": null, "raman_active": true, "kinetic_energy": "O 77%, P 23%", "motion": "stretches P–O antisymmetrically"}, {"frequency_cm-1": 890, "symmetry": "Bu (⊥ b)", "relative_intensity": 38, "raman_active": false, "kinetic_energy": "O 77%, P 23%", "motion": "stretches P–O antisymmetrically"}, {"frequency_cm-1": 892, "symmetry": "Bg", "relative_intensity": null, "raman_active": true, "kinetic_energy": "O 76%, P 24%", "motion": "stretches P–O antisymmetrically"}, {"frequency_cm-1": 908, "symmetry": "Au (∥ b)", "relative_intensity": 2, "raman_active": false, "kinetic_energy": "O 76%, P 23%", "motion": "stretches P–O antisymmetrically"}, {"frequency_cm-1": 963, "symmetry": "Bu (⊥ b)", "relative_intensity": 100, "raman_active": false, "kinetic_energy": "O 79%", "motion": "stretches Mo–O"}, {"frequency_cm-1": 977, "symmetry": "Ag", "relative_intensity": null, "raman_active": true, "kinetic_energy": "O 76%, P 19%"}, {"frequency_cm-1": 977, "symmetry": "Bg", "relative_intensity": null, "raman_active": true, "kinetic_energy": "O 77%, P 15%", "motion": "stretches Mo–O"}, {"frequency_cm-1": 978, "symmetry": "Au (∥ b)", "relative_intensity": 29, "raman_active": false, "kinetic_energy": "O 76%, P 18%"}, {"frequency_cm-1": 1006, "symmetry": "Bu (⊥ b)", "relative_intensity": 34, "raman_active": false, "kinetic_energy": "O 83%", "motion": "stretches P–O"}, {"frequency_cm-1": 1013, "symmetry": "Au (∥ b)", "relative_intensity": 14, "raman_active": false, "kinetic_energy": "O 70%, P 24%", "motion": "stretches P–O antisymmetrically"}, {"frequency_cm-1": 1013, "symmetry": "Ag", "relative_intensity": null, "raman_active": true, "kinetic_energy": "O 86%", "motion": "stretches P–O"}, {"frequency_cm-1": 1018, "symmetry": "Bg", "relative_intensity": null, "raman_active": true, "kinetic_energy": "O 97%", "motion": "stretches P–O"}, {"frequency_cm-1": 1026, "symmetry": "Au (∥ b)", "relative_intensity": 26, "raman_active": false, "kinetic_energy": "O 88%", "motion": "stretches P–O"}, {"frequency_cm-1": 1026, "symmetry": "Ag", "relative_intensity": null, "raman_active": true, "kinetic_energy": "O 61%, P 38%", "motion": "stretches P–O antisymmetrically"}, {"frequency_cm-1": 1029, "symmetry": "Ag", "relative_intensity": null, "raman_active": true, "kinetic_energy": "O 79%, P 20%", "motion": "stretches P–O"}, {"frequency_cm-1": 1032, "symmetry": "Bg", "relative_intensity": null, "raman_active": true, "kinetic_energy": "O 67%, P 29%", "motion": "stretches P–O antisymmetrically"}, {"frequency_cm-1": 1036, "symmetry": "Bu (⊥ b)", "relative_intensity": 54, "raman_active": false, "kinetic_energy": "O 74%, P 26%", "motion": "stretches P–O"}, {"frequency_cm-1": 1044, "symmetry": "Bu (⊥ b)", "relative_intensity": 30, "raman_active": false, "kinetic_energy": "O 64%, P 34%", "motion": "stretches P–O antisymmetrically"}, {"frequency_cm-1": 1052, "symmetry": "Au (∥ b)", "relative_intensity": 1, "raman_active": false, "kinetic_energy": "O 73%, P 26%", "motion": "stretches P–O antisymmetrically"}, {"frequency_cm-1": 1070, "symmetry": "Bu (⊥ b)", "relative_intensity": 5, "raman_active": false, "kinetic_energy": "O 83%, P 16%", "motion": "stretches P–O"}, {"frequency_cm-1": 1075, "symmetry": "Au (∥ b)", "relative_intensity": 19, "raman_active": false, "kinetic_energy": "O 78%, P 22%", "motion": "stretches P–O"}, {"frequency_cm-1": 1076, "symmetry": "Bg", "relative_intensity": null, "raman_active": true, "kinetic_energy": "O 80%, P 20%", "motion": "stretches P–O"}, {"frequency_cm-1": 1090, "symmetry": "Ag", "relative_intensity": null, "raman_active": true, "kinetic_energy": "O 65%, P 35%", "motion": "stretches P–O antisymmetrically"}, {"frequency_cm-1": 1092, "symmetry": "Bg", "relative_intensity": null, "raman_active": true, "kinetic_energy": "O 60%, P 40%", "motion": "stretches P–O antisymmetrically"}, {"frequency_cm-1": 1107, "symmetry": "Ag", "relative_intensity": null, "raman_active": true, "kinetic_energy": "O 79%, P 21%", "motion": "stretches P–O"}, {"frequency_cm-1": 1167, "symmetry": "Au (∥ b)", "relative_intensity": 36, "raman_active": false, "kinetic_energy": "O 63%, P 37%", "motion": "stretches P–O antisymmetrically"}, {"frequency_cm-1": 1185, "symmetry": "Bg", "relative_intensity": null, "raman_active": true, "kinetic_energy": "O 66%, P 34%", "motion": "stretches P–O antisymmetrically"}, {"frequency_cm-1": 1193, "symmetry": "Bu (⊥ b)", "relative_intensity": 11, "raman_active": false, "kinetic_energy": "O 65%, P 35%", "motion": "stretches P–O antisymmetrically"}, {"frequency_cm-1": 1222, "symmetry": "Ag", "relative_intensity": null, "raman_active": true, "kinetic_energy": "O 59%, P 41%", "motion": "stretches P–O antisymmetrically"}, {"frequency_cm-1": 1224, "symmetry": "Au (∥ b)", "relative_intensity": 14, "raman_active": false, "kinetic_energy": "O 60%, P 40%", "motion": "stretches P–O antisymmetrically"}, {"frequency_cm-1": 1230, "symmetry": "Bu (⊥ b)", "relative_intensity": 8, "raman_active": false, "kinetic_energy": "O 57%, P 43%", "motion": "stretches P–O antisymmetrically"}, {"frequency_cm-1": 1240, "symmetry": "Bg", "relative_intensity": null, "raman_active": true, "kinetic_energy": "O 58%, P 42%", "motion": "stretches P–O antisymmetrically"}]}, "ground_state": {"method": "r²SCAN+U", "program": "dft", "energy_above_hull_meV_per_atom": 0, "magnetic_order": "antiferromagnetic"}, "notes_on_the_results": {"notes": ["The Born charges, as means over directions and each element's atoms, are 3.04 for Ba, 5.27 for Mo, 4.06 for P and −1.86 for O. A line's dipole needn't follow from the mean Born charges, since their principal values run from 3.16 to 5.15 for P and from −4.40 to −0.70 for O.", "The remaining notes are on the crystal's structure and ground state.", "Another structure of this formula, a measured one (COD 1001448) in space group P2_1/c too but with its atoms arranged differently, lies 6 meV per atom above the crystal."]}, "run_times": {"this_property": ["r²SCAN+U finite-difference Γ-point phonons with their ground state (46 atoms, 36 k-points, spin-polarised): 4.0 h on 16 vCPUs (AMD EPYC).", "r²SCAN+U single point with Berry-phase polarisation, 70 runs (46 atoms, 48 k-points, spin-polarised): 4.8 to 11 min each on 16 vCPUs (AMD EPYC), summing to 7.5 h.", "HSE06 single point (46 atoms, 8 k-points, spin-polarised): 9.4 min on 16 vCPUs (AMD EPYC).", "HSE06 DFPT permittivity and Born charges with their ground state (46 atoms, 8 k-points, spin-polarised): 39 min on 32 vCPUs (AMD EPYC).", "Together these used 207 vCPU-hours."]}}